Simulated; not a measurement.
{"formula": "Cs2LiCeCl6", "space_group": "Fm-3m", "property": "band gap", "method": {"name": "HSE06, without phonons or spin–orbit coupling", "program": "dft", "known_error": "We have no test on such magnets, and in our tests on 44 magnetic insulators of 3d metals HSE06 missed the measured gap by 0.7 eV on average."}, "notes": ["The remaining notes are on the crystal's structure and ground state.", "r²SCAN+U can choose the wrong magnetic order, or give one to a crystal that really has none."], "caution": "The crystal's structure or ground state is in some doubt; see the notes after the results.", "structure": {"cell": {"a": 10.689}, "sites": [["Cs", "8c", 0.25, 0.25, 0.25], ["Li", "4a", 0, 0, 0], ["Ce", "4b", 0.5, 0.5, 0.5], ["Cl", "24e", 0.2429, 0, 0]], "relaxed_in": "r²SCAN+U (U = 1 eV on Ce)", "starting_structure": "a calculated one from the Open Quantum Materials Database"}, "values": {"band_gap_eV": 4.83, "gap_type": "direct", "valence_top_at": "X", "conduction_bottom_at": "X", "least_direct_gap_eV": 4.83, "sizes_of_the_largest_moments_within_atomic_spheres_μB": {"Ce": 0.98}}, "ground_state": {"method": "r²SCAN+U", "program": "dft", "energy_above_hull_meV_per_atom": 1, "band_gap_eV": 2.15, "magnetic_order": "ferromagnetic", "kind_of_order_is_decided_in_this_method": false}, "notes_on_the_results": {"notes": ["Both edges belong to the majority spin.", "The valence bands are as high at W, to within 0.01 eV.", "The remaining notes are on the crystal's structure and ground state.", "The magnetic order is undecided, since the lowest states are too close to rank with confidence. The spins lie 7.6 Å or more apart and hardly couple, so they would be paramagnetic at all but the lowest temperatures."]}, "run_times": {"this_property": ["HSE06 single point with band energies (10 atoms, 3×3×3 k-mesh, bands at 3 k-points, spin-polarised): 61 s on 16 vCPUs (AMD EPYC)."]}}